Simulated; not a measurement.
{"formula": "PbHgTc2O8", "space_group": "R-3m", "property": "electric field gradients and quadrupole couplings", "method": {"name": "r²SCAN", "program": "dft", "known_error": "These runs use's own PAW data, which differ from the ground state's."}, "notes": ["The gradients are for atoms at rest. Vzz is the tensor's principal value of largest size. A coupling is the size of eQVzz/h, for the isotope's tabulated quadrupole moment Q (Stone, IAEA, INDC(NDS)-0833, 2021). A site's number counts its element's sites in the structure's order.", "Spin–orbit coupling is left out, which can move the gradients at and beside Pb and Hg. In our tests it moved some heavy elements' by next to nothing, and Bi's in Bi₂Se₃ by over half.", "We haven't compared a gradient at Pb and Hg with measurement, so the known error doesn't cover it.", "The remaining notes are on the crystal's structure and ground state.", "With spin–orbit coupling a gap in r²SCAN is usually too narrow, so it needn't be nearer the real one than the gap without."], "caution": "The crystal's structure or ground state is in some doubt; see the notes after the results.", "values": {"sites": {"Pb": {"Vzz_1e21_V_per_m2": -9.93, "asymmetry": 0.0}, "Hg": {"Vzz_1e21_V_per_m2": -2.39, "asymmetry": 0.0, "Vzz_axis": "along c (towards a neighbouring O)", "isotope": "201Hg", "quadrupole_coupling_size_MHz": 22.4, "highest_NQR_line_MHz": 11.2}, "Tc": {"Vzz_1e21_V_per_m2": 7.12, "asymmetry": 0.0, "isotope": "99Tc", "quadrupole_coupling_size_MHz": 22.2, "highest_NQR_line_MHz": 3.7}, "O1": {"Vzz_1e21_V_per_m2": 2.29, "asymmetry": 0.0, "isotope": "17O", "quadrupole_coupling_size_MHz": 1.42, "highest_NQR_line_MHz": 0.426}, "O2": {"Vzz_1e21_V_per_m2": 3.27, "asymmetry": 0.56, "isotope": "17O", "quadrupole_coupling_size_MHz": 2.03, "highest_NQR_line_MHz": 0.576}}}, "structure": {"cell": {"a": 6.134, "c": 21.549}, "sites": [["Pb", "3a", 0, 0, 0], ["Hg", "3b", 0, 0, 0.5], ["Tc", "6c", 0, 0, 0.2781], ["O", "6c", 0, 0, 0.357], ["O", "18h", 0.1549, 0.8451, 0.7458]], "relaxed_in": "r²SCAN", "starting_structure": "a calculated one from the Alexandria database"}, "ground_state": {"method": "r²SCAN", "program": "dft", "energy_above_hull_meV_per_atom": 83, "magnetic_order": "none"}, "notes_on_the_results": {"notes": ["The remaining notes are on the crystal's structure and ground state.", "The crystal's relaxation began in space group C2/m with 12 atoms in the primitive cell, and ended within 0.03 Å of the higher symmetry of space group R-3m.", "Started from a learned potential's guess instead, DFT relaxes the crystal into another form, with space group C2/m and 22.47 Å³ per atom, which is 28 meV per atom lower, and which the energy above the hull doesn't count.", "At its size, the gap in r²SCAN is typically 20 to 40% too narrow, by our tests, and can be under half the real one."]}, "run_times": {"this_property": ["r²SCAN single point with electric field gradients (12 atoms, 180 k-points): 39 s on 4 vCPUs (Intel Xeon)."]}}